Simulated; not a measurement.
{"formula": "CsBi3Se5", "space_group": "Pnma", "property": "relaxed structure and ground state", "method": {"name": "HSEsol", "program": "dft", "in_general": "The crystal is relaxed with density functional theory in a plane-wave PAW code, using HSEsol, a hybrid of PBEsol with a quarter of exact exchange at short range, with spin. DFT starts from a learned potential's guess (PET-MAD or PET-OMat) where that lies near the starting structure, and from the starting structure too where the guess goes far. A few collinear magnetic orders are tried wherever a moment survives, and the relaxation keeps the starting symmetry unless such an order lowers it. All this is at 0 K, for perfectly ordered crystals, without zero-point energy, spin–orbit coupling, a Hubbard U or long-range dispersion forces. Here r²SCAN relaxes each crystal first and searches its magnetic orders. HSEsol then relaxes it again on a coarser k-mesh, and its energy is corrected to the usual mesh by the change that r²SCAN shows between the two. In HSE06, where we tested it, that leaves an error of about 2 meV per atom in an insulator, and up to 20 in a metal. Where both functionals give a crystal no moments and a gap of over 0.15 eV, and r²SCAN shows that the coarser mesh displaces its structure, that is corrected in the same way.", "caveats": ["Spin–orbit coupling, which is left out, may narrow or close this gap. In our tests on 266 insulators with bismuth, pooled over methods from PBE and r²SCAN to hybrids and G₀W₀, it took 0.45 eV off the gap in the median, and up to 1.7.", "HSEsol keeps HSE06's screening length, which HSE06's authors chose partly by its agreement with 13 solids' measured band gaps, and this crystal may have been among them."]}, "structure": {"cell": {"a": 22.648, "b": 4.124, "c": 12.324}, "sites": [["Cs", "4c", 0.2132, 0.25, 0.009], ["Bi", "4c", 0.0239, 0.25, 0.1361], ["Bi", "4c", 0.1217, 0.25, 0.6946], ["Bi", "4c", 0.4264, 0.25, 0.9068], ["Se", "4c", 0.0624, 0.25, 0.9156], ["Se", "4c", 0.1541, 0.25, 0.4728], ["Se", "4c", 0.3033, 0.25, 0.2502], ["Se", "4c", 0.3895, 0.25, 0.6943], ["Se", "4c", 0.4809, 0.25, 0.1392]], "relaxed_in": "HSEsol", "starting_structure": "a measured one from the Crystallography Open Database", "before_relaxation": {"space_group": "Pnma", "cell": {"a": 22.74, "b": 4.171, "c": 12.472}, "sites": [["Cs", "4c", 0.212, 0.25, 0.0115], ["Bi", "4c", 0.0238, 0.25, 0.1366], ["Bi", "4c", 0.1237, 0.25, 0.6937], ["Bi", "4c", 0.4255, 0.25, 0.9062], ["Se", "4c", 0.0633, 0.25, 0.9154], ["Se", "4c", 0.1561, 0.25, 0.4714], ["Se", "4c", 0.3011, 0.25, 0.2526], ["Se", "4c", 0.388, 0.25, 0.6942], ["Se", "4c", 0.4808, 0.25, 0.139]]}}, "values": {"volume_Å3_per_atom": 31.98, "density_g_per_cm3": 6.66, "formation_energy_eV_per_atom": -0.625, "band_gap_eV": 1.42, "least_direct_gap_eV": 1.57, "magnetic_order": "none"}, "measured": ["Measured at an unlisted temperature: a = 22.740 Å, b = 4.171 Å and c = 12.472 Å (Kim et al., Chemical Communications, 2006; COD 7100873). The relaxed volume is 2.7% smaller. In the measured cell, the relaxed fractional coordinates put every atom within 0.06 Å of its measured place."], "notes_on_the_results": {"notes": ["Relaxed CsBi₃Se₅: space group Pnma, 36 atoms in the primitive cell, 31.98 Å³ per atom, 6.66 g/cm³", "Neighbours: Cs has 8 Se at 3.60 to 3.86 Å. Bi1 and Bi3 have 6 Se at 2.75 to 3.12 Å [BiSe₆ octahedron, uneven bonds, angles 84 to 94°]. Bi2 has 6 Se at 2.76 to 3.18 Å [BiSe₆ octahedron, uneven bonds, angles 81 to 97°]. Se1 has 4 Bi (1 at 2.85, 2 at 2.91 and 1 at 3.04 Å) and 1 Cs at 3.60 Å. Se2 and Se4 have 3 Bi at 2.75 to 2.93 Å and 2 Cs at 3.67 to 3.86 Å. Se3 has 2 Bi at 2.76 Å (97° apart) and 3 Cs (1 at 3.61 and 2 at 3.82 Å). Se5 has 6 Bi at 2.94 to 3.18 Å.", "Formation energy: −0.625 eV per atom, from bcc Cs (space group Im-3m), rhombohedral Bi (space group R-3m) and trigonal Se (space group P3_121).", "Magnetism: no moments.", "r²SCAN had relaxed the crystal to 33.35 Å³ per atom.", "Band gap (HSEsol): 1.42 eV, indirect, from a point near k = (0, 0.17, 0.22) to the zone-boundary point k = (0, 0, 0.5). At their nearest, the two edges' k-points lie 0.29 Å⁻¹ apart. The least direct gap is 1.57 eV, at the zone-boundary point k = (0.5, 0, 0.5). Spin–orbit coupling, which is left out, may narrow or close this gap. In our tests on 266 insulators with bismuth, pooled over methods from PBE and r²SCAN to hybrids and G₀W₀, it took 0.45 eV off the gap in the median, and up to 1.7. On this structure r²SCAN's gap is 1.28 eV, and its least direct gap is 1.42 eV. Here k is in the reciprocal axes of the conventional cell."]}, "run_times": {"this_calculation": ["The learned potential PET-MAD, first guess at the structure, which DFT may not use (36 atoms): 13 s on 4 vCPUs (AMD EPYC).", "r²SCAN single point, 3 runs (36 atoms): from 20 s (10 k-points, spin-polarised) to 44 s (64 k-points) on 16 vCPUs, summing to 1.7 min.", "r²SCAN single point (36 atoms, 10 k-points): 45 s on 4 vCPUs (Intel Xeon).", "r²SCAN relaxation (36 atoms, 10 k-points, 8 steps): 57 s on 16 vCPUs (AMD EPYC).", "HSEsol relaxation (36 atoms, 10 k-points, 6 steps): 52 min on 32 vCPUs (AMD EPYC).", "r²SCAN single point with band energies, 6 runs (36 atoms, 10 k-points): from 23 s (bands at 5 k-points) to 2.8 min (bands at 29 k-points) on 16 vCPUs, summing to 5.5 min.", "HSEsol single point with band energies (36 atoms, 6 k-points, bands at 4 k-points): 12 min on 32 vCPUs (Intel Xeon).", "Together these used 36 vCPU-hours."]}}